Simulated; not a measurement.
{"formula": "DyCo12B6", "space_group": "R-3m", "property": "orbital make-up of the electronic states", "method": {"name": "r²SCAN, with Löwdin's projections of the states", "program": "our DFT code", "known_error": "In our tests on 61 crystals, our DFT code and VASP agreed within 0.05 eV on a centre and 1 point on a share nine times in ten, but another choice of orbitals often changes a share by 10 to 60% of itself, and typically moves a centre by 0.1 eV, or by 0.3 for an early metal's d and 0.7 for a metal's p."}, "notes": ["Our DFT code projects the states on free atoms' orbitals, made orthogonal by Löwdin's method, and our own script averages over energy, so counts and shares are approximate.", "A shell's centre is the mean energy of the middle 80% of its filled states, over all its element's atoms, and its marks are the means around their 10% and 90% points. Its count includes its share of the bonds, so a formally empty shell has one too.", "Energies are from the Fermi level, and states are counted down to −12 eV, or −17 for Dy 5d and B 2p. A shell may have gaps between its marks, so its centre is a mean and needn't be a level. Weight in a distant band can pull a mark far out, and the centre too.", "Densities of states are of both spins, and are converged to about 5%, except beside narrow peaks and in dips. Those at the Fermi level are averaged over about 0.1 eV, so beside a steep edge they take in its tail.", "The rest of the states lies in shells that aren't named, such as most elements' outer s, or in no orbital, as between the atoms. Most metals' empty p shells aren't projected on, so their neighbours' counts and shares take in part of that weight.", "The d shell of Dy is wide enough to take in part of the neighbours' states, so its weight in the filled states and at the Fermi level can be too high.", "The remaining notes are on the crystal's structure and ground state.", "Dy is calculated as trivalent, with its 4f electrons held in the core, so their moment and levels are left out. Its PAW file is pslibrary's, regenerated with an added f projector that was set by agreement with VASP.", "r²SCAN puts the magnetic metals Cr, Fe and Co too low in energy beside many of their compounds, so one that has been made can seem unstable, most of all where that element is among its competing phases.", "r²SCAN can give a metal moments that are too large, or that the real one lacks, and can choose the wrong order."], "values": {"filled_shells": {"Dy 5d": {"electrons_per_atom": 2.0, "centre_eV": -3.03, "lower_mark_eV": -7.6, "upper_mark_eV": -0.7}, "Co 3d": {"electrons_per_atom": 7.8, "centre_eV": -2.33, "lower_mark_eV": -4.9, "upper_mark_eV": -0.5}, "B 2p": {"electrons_per_atom": 2.7, "centre_eV": -4.44, "lower_mark_eV": -6.9, "upper_mark_eV": -2.0}}, "states_at_the_fermi_level_per_eV_per_atom": 0.58, "mean_states_per_eV_per_atom_in_ranges_from_the_fermi_level": {"−1.5 to 0 eV": 1.2, "−0.3 to 0 eV": 0.79, "0 to 0.3 eV": 0.48, "0 to 1.5 eV": 0.6}, "shares_at_the_fermi_level_percent": {"Co 3d": 81, "B 2p": 9, "Dy 5d": 2, "the rest": 8}, "states_at_the_fermi_level_per_eV_per_atom_of_its_element": {"Dy 5d": 0.27, "Co 3d": 0.74, "B 2p": 0.16}}, "structure": {"cell": {"a": 9.337, "c": 7.352}, "sites": [["Dy", "3a", 0, 0, 0], ["Co", "18g", 0.3675, 0, 0.5], ["Co", "18h", 0.0906, 0.9094, 0.3668], ["B", "18h", 0.1494, 0.8506, 0.6197]], "relaxed_in": "r²SCAN", "starting_structure": "a calculated one from the Materials Project"}, "ground_state": {"method": "r²SCAN", "program": "our DFT code", "energy_above_hull_meV_per_atom": 23, "magnetic_order_without_4f_moments": "ferromagnetic"}, "notes_on_the_results": {"notes": ["Within 1.5 eV of the Fermi level the density of states, per eV and atom and averaged over about 0.1 eV, is highest (1.43) at −1.40 eV. Within 1.5 eV of the Fermi level it is lowest (0.40) at the upper end of that range."]}, "run_times": {"this_property": ["Our DFT code, r²SCAN single point with density of states (19 atoms, 7×7×7 k-mesh, 12×12×12 k-mesh for the density of states, spin-polarised): 72 s on 16 vCPUs (AMD EPYC)."]}}